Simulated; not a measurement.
{"formula": "MoSe2", "space_group": "P6_3/mmc", "property": "core-level binding energy in X-ray photoemission", "of": {"line": "Se 3d5/2"}, "method": {"name": "HSE06 without the valence electrons' spin–orbit coupling, with a core electron taken out of one atom in a supercell of 54 atoms, and the valence electrons relaxed (ΔSCF)", "program": "our DFT code", "known_error": "In our tests without moments, this calculation in HSE06 put 15 measured lines of elements past Ti too low by 0.4 to 2.8 eV, so only differences between one element's crystals should be set against measurements."}, "notes": ["The hole leaves the supercell charged. Our DFT code adds 0.12 eV for its periodic images, with the electrons' permittivity of 6.5 to 15.9 that it gives in r²SCAN.", "Counted from the valence band's top, an energy tells as much of that top as of the atom's charge, and a spectrum that is counted from the Fermi level would lie higher.", "The energies are the calculation's own, with no measured line to set their scale. In the supercell, our DFT code's search for a lower state of the electrons was off. Satellites, vibrations and surfaces are left out.", "The remaining notes are on the crystal's structure and ground state.", "A real form can lie above another if it is made at high pressure or temperature. DFT can also misrank two forms, as r²SCAN puts rutile above anatase, and hcp Co above bcc."], "caution": "The crystal's structure or ground state is in some doubt; see the notes after the results.", "values": {"binding_energy_from_the_valence_band_top_eV": 53.25, "counted_from": "the valence band's top"}, "structure": {"cell": {"a": 3.309, "c": 13.224}, "sites": [["Mo", "2b", 0, 0, 0.25], ["Se", "4f", "1/3", "2/3", 0.1248]], "relaxed_in": "r²SCAN+rVV10", "starting_structure": "a calculated one from the Materials Project"}, "ground_state": {"method": "r²SCAN+rVV10", "program": "our DFT code", "energy_above_hull_meV_per_atom": 6, "magnetic_order": "none"}, "repeats": [{"of": "a core-hole calculation", "report": ["By VASP in HSE06, with a hole in the same supercell, the binding energies of Se 3d5/2 are Se 53.27 eV. VASP gives no absolute energies, so one constant is added to its own, which makes the codes agree for a small cell of BeSe. That constant, and any corrections for the k-points and the hole's images, aren't checked."], "run_times": {"this_calculation": ["Our DFT code, HSE06 ΔSCF core-level binding energy from a ground state and a spin-polarised core-hole run (16 atoms, 2×2×2 k-mesh): 32 s on 16 vCPUs (Intel Xeon)."]}}], "notes_on_the_results": {"notes": ["The same calculation in plain r²SCAN gives 54.41 eV. Part of that difference is the core's own, and alike in all of the element's crystals.", "The remaining notes are on the crystal's structure and ground state.", "The crystal lies 6 meV per atom above another structure of this formula, one from the Materials Project in space group R3m.", "At its size, the gap in r²SCAN+rVV10 is typically 20 to 40% too narrow, by our tests, and can be under half the real one."]}, "run_times": {"this_property": ["Our DFT code, HSE06 single point (6 atoms, 162 k-points): 14 s on 16 vCPUs (AMD EPYC).", "Our DFT code, r²SCAN DFPT permittivity and Born charges with their ground state (6 atoms, 363 k-points, further k-points of its own for the field's response): 12 s on 16 vCPUs (AMD EPYC).", "pydefect, image-charge correction: 2 s on 4 vCPUs (AMD EPYC).", "Our DFT code, HSE06 ΔSCF core-level binding energy from a ground state and a spin-polarised core-hole run (54 atoms, 18 k-points): 41 min on 32 vCPUs (Intel Xeon).", "Our DFT code, r²SCAN+rVV10 single point (6 atoms, 162 k-points): 7 s on 4 vCPUs (AMD EPYC).", "Our DFT code, r²SCAN single point (6 atoms, 162 k-points): 6 s on 4 vCPUs (AMD EPYC).", "Our DFT code, r²SCAN ΔSCF core-level binding energy from a ground state and a spin-polarised core-hole run (54 atoms, 18 k-points): 3.0 min on 16 vCPUs (AMD EPYC).", "Together these used 23 vCPU-hours."]}}